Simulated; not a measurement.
{"formula": "La2SeS", "space_group": "P4/mmm", "property": "optical response and colour of a metal", "method": {"name": "r²SCAN+rVV10", "program": "dft", "known_error": "In our tests on 21 metals, its reflectance near 633 nm missed the measured one by 4 percentage points in the median, but by 19 to 28 in copper, TiN and AuAl₂, and in an earlier test by 38 in VN."}, "notes": ["The spectrum is that of independent particles, without local fields or spin–orbit coupling. The free electrons' damping isn't calculated, but taken as 0.1 eV. The transitions between bands are smeared by 0.1 eV, and their lifetimes, which would smooth peaks and dips, are left out.", "A reflectance is a flat surface's at normal incidence, and the colour is that of its mirror reflection in daylight. They and ε are means over polarisations. The film is free-standing and has that mean ε, and the sunlight is AM1.5G. The sphere is far smaller than the wavelength, and a value for a range is a mean over photon energy. The dip is the lowest clear local minimum from 390 to 750 nm, and its place is only rough.", "r²SCAN+rVV10 misplaces the f levels of La, so the transitions from or to them are unreliable.", "The lowest plasmon is taken as the first energy at which ε₁ rises through zero with an ε₂ under 2, or under 5 if that zero is sharp. The strongest peak of energy loss can lie far higher. Over 8 eV ε₁ often grazes zero, so the plasmon can be many eV wide, and another zero could have counted. Its energy hasn't been tested against measurement."], "structure": {"cell": {"a": 4.227, "c": 5.977}, "sites": [["La", "1a", 0, 0, 0], ["La", "1d", 0.5, 0.5, 0.5], ["Se", "1b", 0, 0, 0.5], ["S", "1c", 0.5, 0.5, 0]], "relaxed_in": "r²SCAN+rVV10", "starting_structure": "a calculated one from the Open Quantum Materials Database"}, "values": {"unscreened_plasma_energy_of_free_electrons_eV": 5.63, "polarisation_of_plasmon_and_onset": "none, as they are those of the mean ε", "lowest_plasmon_eV": 11.66, "interband_onset_eV": null, "reflectance_percent": {"450 nm": 23, "550 nm": 20, "633 nm": 52, "650 nm": 59}, "permittivity_at_633_nm": {"ε1": -2.3, "ε2": 2.2}, "dip_in_reflectance": {"wavelength_nm": 540, "reflectance_percent": 19}, "interband_ε2": {"0.5 eV": 8.7, "0.75 eV": 4.7, "1 eV": 2.8, "1.25 eV": 2.0, "1.5 eV": 2.0, "2 eV": 1.8, "3 eV": 1.8, "5 eV": 5.5}, "plasmonic_quality_−ε1/ε2_at_633_nm": 1.1, "colour_CIELAB": {"L*": 59, "a*": 22, "b*": 8, "C*": 23}, "sunlight_absorbed_by_an_opaque_piece_percent": 40, "daylight_through_a_10_nm_film_percent": 74, "width_of_hyperbolic_range_eV": 0.0, "absorption_of_a_small_sphere_in_water_um2_per_um3": {"400 to 700 nm": 42, "700 to 1350 nm": 14}, "mean_interband_ε2_from_800_to_2500_nm": 3.5}, "ground_state": {"method": "r²SCAN+rVV10", "program": "dft", "energy_above_hull_meV_per_atom": 22, "magnetic_order": "none"}, "notes_on_the_results": {"notes": ["The free electrons' plasma energy is 5.63 eV (5.6 across c and 5.7 along c). The mean ε₁ first rises through zero at 2.21 eV, but with an ε₂ of 2.5 that is too damped to count as a plasmon. With such a loss a zero counts only if its width is under a fifth of its energy, and this one's width is 0.60 eV. The lowest zero that is sharp, or has little loss, is the plasmon at 11.66 eV.", "Up to 8 eV, the mean ε₂ of the transitions between bands has local peaks of 3.9 at 2.5 eV and 9.1 at 6.0 eV. It is already over 1 at 0.3 eV, the lowest energy that is looked at, so no onset is given. A clear window, in which it stays under 1 just above the plasmon, is looked for only where the plasmon lies under 5 eV.", "Between 0.5 and 5 eV, a small sphere of it in water absorbs with its most prominent peak at 1.88 eV, where its cross-section for each volume is 88 μm² per μm³ and ε is −3.2 + 2.2i. The sphere's plasmon needs ε₁ near −3.5 and a small ε₂.", "The remaining notes are on the crystal's structure and ground state.", "The crystal lies 22 meV per atom above another structure of this formula, one from Alexandria in space group R-3m."]}, "run_times": {"this_property": ["r²SCAN+rVV10 single point with independent-particle optics (4 atoms, 500 k-points, 77 bands, k·p interpolation between the k-points): 60 s on 4 vCPUs (Intel Xeon)."]}}